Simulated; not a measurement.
{"formula": "Ca2Pd2Zn15", "space_group": "R-3m", "property": "Bader charges", "method": {"name": "r²SCAN, with Bader's analysis of the density", "program": "our DFT code", "known_error": "In our tests on over 100 crystals, our DFT code's and VASP's mean charges of an element differed by 0.01 e in the median, and by about 0.3 e at most, in perchlorates, where our DFT code's match a calculation with all the electrons."}, "notes": ["Sites are numbered by element in the order of the structure's list, and are given only where an element's atoms differ by 0.05 e or more.", "A Bader charge is not an oxidation state: in a salt it's usually smaller, and in an alloy it also counts how the atoms share the space.", "Our own script averages the atoms' charges, and gives any maximum of the density on a bond between two like atoms of a non-metal or metalloid to those atoms.", "Electrons between the atoms, as in an electride, count as an atom's unless the density has a maximum there."], "structure": {"cell": {"a": 8.967, "c": 12.917}, "sites": [["Ca", "6c", 0, 0, 0.3391], ["Pd", "6c", 0, 0, 0.1083], ["Zn", "9d", 0.5, 0, 0.5], ["Zn", "18f", 0.2877, 0, 0], ["Zn", "18h", 0.1657, 0.8343, 0.4865]], "relaxed_in": "r²SCAN", "starting_structure": "a calculated one from the Alexandria database"}, "values": {"mean_charges_e": {"Ca": 1.38, "Pd": -0.62, "Zn": -0.1}, "charges_of_unlike_sites_e": {"Zn1": -0.02, "Zn2": -0.1, "Zn3": -0.15}, "mean_basin_volumes_Å3": {"Ca": 13.8, "Pd": 18.9, "Zn": 15.6}}, "ground_state": {"method": "r²SCAN", "program": "our DFT code", "energy_above_hull_meV_per_atom": 12, "magnetic_order": "none"}, "run_times": {"this_property": ["Our DFT code, r²SCAN single point with Bader charges (19 atoms, 400 k-points): 22 s on 16 vCPUs (AMD EPYC)."]}}